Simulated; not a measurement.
{"formula": "ZrRuSi", "space_group": "Pnma", "property": "Bader charges", "method": {"name": "r²SCAN, with Bader's analysis of the density", "program": "our DFT code", "known_error": "In our tests on over 100 crystals, our DFT code's and VASP's mean charges of an element differed by 0.01 e in the median, and by about 0.3 e at most, in perchlorates, where our DFT code's match a calculation with all the electrons."}, "notes": ["A Bader charge is not an oxidation state: in a salt it's usually smaller, and in an alloy it also counts how the atoms share the space.", "Our own script averages the atoms' charges, and gives any maximum of the density on a bond between two like atoms of a non-metal or metalloid to those atoms.", "Electrons between the atoms, as in an electride, count as an atom's unless the density has a maximum there."], "structure": {"cell": {"a": 6.511, "b": 4.094, "c": 7.257}, "sites": [["Zr", "4c", -0.0004, 0.25, 0.1937], ["Ru", "4c", 0.1575, 0.25, 0.5632], ["Si", "4c", 0.2876, 0.25, 0.8882]], "relaxed_in": "r²SCAN", "starting_structure": "a calculated one from the Open Quantum Materials Database"}, "values": {"mean_charges_e": {"Zr": 1.64, "Ru": -1.3, "Si": -0.34}, "mean_basin_volumes_Å3": {"Zr": 13.6, "Ru": 19.6, "Si": 15.2}}, "ground_state": {"method": "r²SCAN", "program": "our DFT code", "energy_above_hull_meV_per_atom": 15, "magnetic_order": "none"}, "notes_on_the_results": {"notes": ["The remaining notes are on the crystal's structure and ground state.", "The crystal lies 15 meV per atom above another structure of this formula, one built by analogy with a form of HfRuSi, in space group Ima2."]}, "run_times": {"this_property": ["Our DFT code, r²SCAN single point with Bader charges (12 atoms, 450 k-points): 45 s on 4 vCPUs (AMD EPYC)."]}}